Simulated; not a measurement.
{"formula": "Cs2NaYBr6", "space_group": "Fm-3m", "property": "electric field gradients and quadrupole couplings", "method": {"name": "r²SCAN+rVV10", "program": "dft", "known_error": "In our tests on 74 crystals, 83 quadrupole couplings of various elements lay typically 10% from the measured ones, and within 25% four times in five, though small ones can be far off."}, "notes": ["The gradients are for atoms at rest. Vzz is the tensor's principal value of largest size. A coupling is the size of eQVzz/h, for the isotope's tabulated quadrupole moment Q (Stone, IAEA, INDC(NDS)-0833, 2021).", "The remaining notes are on the crystal's structure and ground state.", "The gap of a halide in r²SCAN+rVV10 is typically 25 to 35% too narrow, by our tests."], "values": {"sites": {"Cs": {"Vzz_1e21_V_per_m2": 0.0}, "Na": {"Vzz_1e21_V_per_m2": 0.0}, "Y": {"Vzz_1e21_V_per_m2": 0.0}, "Br": {"Vzz_1e21_V_per_m2": 8.04, "asymmetry": 0.0, "Vzz_axis": "along ⟨100⟩ (along its bonds to Na and Y)", "isotope": "79Br", "quadrupole_coupling_size_MHz": 60.0, "highest_NQR_line_MHz": 30.0}}}, "structure": {"cell": {"a": 11.211}, "sites": [["Cs", "8c", 0.25, 0.25, 0.25], ["Na", "4a", 0, 0, 0], ["Y", "4b", 0.5, 0.5, 0.5], ["Br", "24e", 0.2532, 0, 0]], "relaxed_in": "r²SCAN+rVV10", "starting_structure": "a measured one from the Crystallography Open Database"}, "ground_state": {"method": "r²SCAN+rVV10", "program": "dft", "energy_above_hull_meV_per_atom": 0, "magnetic_order": "none"}, "notes_on_the_results": {"notes": ["Among the atoms of Br, Vzz lies along 3 different directions.", "By Löwdin's projections, Br's p orbital along the axis of Vzz holds 1.79 electrons, and the two across it 1.85 each on average. These counts move charge from anions to cations, so they compare only between sites with like neighbours, and to about 0.03 electron. In our tests an imbalance of under 0.2 electron followed the gradient poorly."]}, "run_times": {"this_property": ["r²SCAN+rVV10 single point with electric field gradients (10 atoms, 5×5×5 k-mesh): 16 s on 4 vCPUs (AMD EPYC).", "r²SCAN+rVV10 single point (10 atoms, 5×5×5 k-mesh): 9 s on 4 vCPUs (AMD EPYC).", "Together these used 1.7 vCPU-minutes."]}}